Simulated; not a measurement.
{"formula": "Ni2Rh", "space_group": "Immm", "property": "orbital make-up of the electronic states", "method": {"name": "r²SCAN, with Löwdin's projections of the states", "program": "our DFT code", "known_error": "In our tests on 61 crystals, our DFT code and VASP agreed within 0.05 eV on a centre and 1 point on a share nine times in ten, but another choice of orbitals often changes a share by 10 to 60% of itself, and typically moves a centre by 0.1 eV, or by 0.3 for an early metal's d and 0.7 for a metal's p."}, "notes": ["Our DFT code projects the states on free atoms' orbitals, made orthogonal by Löwdin's method, and our own script averages over energy, so counts and shares are approximate.", "A shell's centre is the mean energy of the middle 80% of its filled states, over all its element's atoms, and its marks are the means around their 10% and 90% points. Its count includes its share of the bonds, so a formally empty shell has one too.", "Energies are from the Fermi level, and states are counted down to −12 eV. A shell may have gaps between its marks, so its centre is a mean and needn't be a level. Weight in a distant band can pull a mark far out, and the centre too.", "Densities of states are of both spins, and are converged to about 5%, except beside narrow peaks and in dips. Those at the Fermi level are averaged over about 0.1 eV, so beside a steep edge they take in its tail.", "The rest of the states lies in shells that aren't named, such as most elements' outer s, or in no orbital, as between the atoms. Most metals' empty p shells aren't projected on, so their neighbours' counts and shares take in part of that weight.", "The remaining notes are on the crystal's structure and ground state.", "r²SCAN can give a metal moments that are too large, or that the real one lacks, and can choose the wrong order."], "caution": "The crystal's structure or ground state is in some doubt; see the notes after the results.", "structure": {"cell": {"a": 2.591, "b": 3.582, "c": 7.647}, "sites": [["Ni", "4i", 0, 0, 0.3317], ["Rh", "2a", 0, 0, 0]], "relaxed_in": "r²SCAN", "starting_structure": "a calculated one, made by putting other elements into a structure from the Materials Project or the Crystallography Open Database and relaxing it with the learned potential PET-OMat"}, "values": {"filled_shells": {"Ni 3d": {"electrons_per_atom": 8.7, "centre_eV": -2.25, "lower_mark_eV": -4.3, "upper_mark_eV": -0.7}, "Rh 4d": {"electrons_per_atom": 8.3, "centre_eV": -3.16, "lower_mark_eV": -5.4, "upper_mark_eV": -0.7}}, "states_at_the_fermi_level_per_eV_per_atom": 0.75, "mean_states_per_eV_per_atom_in_ranges_from_the_fermi_level": {"−1.5 to 0 eV": 1.68, "−0.3 to 0 eV": 0.88, "0 to 0.3 eV": 0.81, "0 to 1.5 eV": 0.78}, "shares_at_the_fermi_level_percent": {"Ni 3d": 63, "Rh 4d": 28, "the rest": 9}, "states_at_the_fermi_level_per_eV_per_atom_of_its_element": {"Ni 3d": 0.71, "Rh 4d": 0.63}}, "ground_state": {"method": "r²SCAN", "program": "our DFT code", "energy_above_hull_meV_per_atom": 6, "magnetic_order": "ferromagnetic"}, "notes_on_the_results": {"notes": ["Within 1.5 eV of the Fermi level the density of states, per eV and atom and averaged over about 0.1 eV, is highest (2.32) at the lower end of that range. Within 1.5 eV of the Fermi level it is lowest (0.30) at the upper end of that range.", "The remaining notes are on the crystal's structure and ground state.", "The ground state leaves out spin–orbit coupling, which is strong on Rh, and can change or remove the moments, and with them the order and any gap."]}, "run_times": {"this_property": ["Our DFT code, r²SCAN single point with density of states (3 atoms, 14×14×14 k-mesh, 27×27×27 k-mesh for the density of states, spin-polarised): 39 s on 16 vCPUs (AMD EPYC)."]}}